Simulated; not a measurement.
{"formula": "Zr2CoRh", "space_group": "P2_1/m", "property": "Bader charges", "method": {"name": "r²SCAN, with Bader's analysis of the density", "program": "our DFT code", "known_error": "In our tests on over 100 crystals, our DFT code's and VASP's mean charges of an element differed by 0.01 e in the median, and by about 0.3 e at most, in perchlorates, where our DFT code's match a calculation with all the electrons."}, "notes": ["A Bader charge is not an oxidation state: in a salt it's usually smaller, and in an alloy it also counts how the atoms share the space.", "Our own script averages the atoms' charges, and gives any maximum of the density on a bond between two like atoms of a non-metal or metalloid to those atoms.", "Electrons between the atoms, as in an electride, count as an atom's unless the density has a maximum there.", "The remaining notes are on the crystal's structure and ground state.", "r²SCAN puts the magnetic metals Cr, Fe and Co too low in energy beside many of their compounds, so one that has been made can seem unstable, most of all where that element is among its competing phases.", "r²SCAN can give a metal moments that are too large, or that the real one lacks, and can choose the wrong order."], "structure": {"cell": {"a": 5.223, "b": 4.331, "c": 6.076, "beta": 91.88}, "sites": [["Zr", "2e", 0.1397, 0.25, 0.31], ["Zr", "2e", 0.3547, 0.25, 0.8333], ["Co", "2e", 0.8364, 0.25, 0.9552], ["Rh", "2e", 0.671, 0.25, 0.4533]], "relaxed_in": "r²SCAN", "starting_structure": "a calculated one from the Open Quantum Materials Database"}, "values": {"mean_charges_e": {"Zr": 1.46, "Co": -1.35, "Rh": -1.58}, "mean_basin_volumes_Å3": {"Zr": 14.2, "Co": 18.1, "Rh": 22.1}}, "ground_state": {"method": "r²SCAN", "program": "our DFT code", "energy_above_hull_meV_per_atom": 69, "magnetic_order": "antiferromagnetic"}, "run_times": {"this_property": ["Our DFT code, r²SCAN single point with Bader charges, 2 runs (16 atoms, 336 k-points, spin-polarised): 69 to 84 s each on 16 vCPUs (AMD EPYC)."]}}